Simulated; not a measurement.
{"formula": "Tl3Nd2TbTe6", "space_group": "C2/m", "property": "Bader charges", "method": {"name": "r²SCAN+rVV10, with Bader's analysis of the density", "program": "our DFT code", "known_error": "In our tests on ten compounds of lanthanides with 4f in the core, our DFT code's charge on the lanthanide was 0.03 to 0.08 e higher than VASP's, and no other element's differed by more."}, "notes": ["A Bader charge is not an oxidation state: in a salt it's usually smaller, and in an alloy it also counts how the atoms share the space.", "Our own script averages the atoms' charges, and gives any maximum of the density on a bond between two like atoms of a non-metal or metalloid to those atoms.", "The values leave out spin–orbit coupling.", "The remaining notes are on the crystal's structure and ground state.", "Nd and Tb are calculated as trivalent, with their 4f electrons held in the core, so those moments and levels are left out. Their PAW files are pslibrary's, regenerated with an added f projector that was set by agreement with VASP.", "Without spin–orbit coupling, a narrow gap in r²SCAN+rVV10 of a compound of Sb, Te, Hg or Tl can be too wide as well as too narrow.", "With spin–orbit coupling a gap in r²SCAN+rVV10 is usually too narrow, so it needn't be nearer the real one than the gap without.", "The ground state's values with spin–orbit coupling are our DFT code's without it, plus the changes that VASP finds in r²SCAN, since our DFT code can't add it with our PAW files that hold 4f electrons in the core."], "caution": "The crystal's structure or ground state is in some doubt; see the notes after the results.", "structure": {"cell": {"a": 7.781, "b": 13.475, "c": 8.485, "beta": 107.8}, "sites": [["Tl", "2a", 0, 0, 0], ["Tl", "4g", 0, 0.331, 0], ["Nd", "4h", 0, 0.1663, 0.5], ["Tb", "2d", 0, 0.5, 0.5], ["Te", "4i", 0.2478, 0, 0.7225], ["Te", "8j", 0.2366, 0.3367, 0.7203]], "relaxed_in": "r²SCAN+rVV10", "starting_structure": "a calculated one from the Alexandria database"}, "values": {"mean_charges_e": {"Tl": 0.5, "Nd": 1.75, "Tb": 1.76, "Te": -1.12}, "mean_basin_volumes_Å3": {"Tl": 32.1, "Nd": 21.5, "Tb": 18.6, "Te": 44.3}}, "ground_state": {"method": "r²SCAN+rVV10", "program": "our DFT code", "energy_above_hull_meV_per_atom": 1, "magnetic_order_without_4f_moments": "none"}, "notes_on_the_results": {"notes": ["The remaining notes are on the crystal's structure and ground state.", "The ground state's band edges weren't searched for again with spin–orbit coupling, so its gap with that may be too wide."]}, "run_times": {"this_property": ["Our DFT code, r²SCAN+rVV10 single point with Bader charges (12 atoms, 100 k-points): 15 s on 16 vCPUs (Intel Xeon)."]}}